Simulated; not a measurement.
{"property": "capture of carriers at a defect's level", "host": "tetragonal SrTiO₃", "formula": "SrTiO3", "space_group": "I4/mcm", "defect": "a vacancy of Ti", "symbol": "v_Ti", "level": "(-1/-2)", "method": "Every value is calculated by DFT, and not measured, in our plane-wave PAW DFT code. Each is under its method's name: the screened hybrid HSE06; DD-r²SCAN, which is r²SCAN with a share of 1/ε∞ = 0.177 of unscreened exact exchange; the middle-range hybrid HISS; or plain r²SCAN, whose gap is too narrow. The cell has 130 sites, on r²SCAN's lattice, with one mean-value k-point and smooth cutoffs centred on 510 eV (HSE06 and HISS) and 540 eV (DD-r²SCAN and r²SCAN). Each charge's start came from a search of many sites, shapes and spins in r²SCAN and HSE06, on an earlier build. HSE06 relaxed those starts. To find two states that a downhill path joins, one charge's structure is then given the other charge and relaxed. Each method relaxed both states at those spins, and followed each along the line through the minima, with closed shells kept unpolarised. Lower electronic states were searched for at both minima's structures, and not at the other points. The points take a looser SCF tolerance than the default, which moved a test's energy by under 0.2 meV. Where the carrier leaves its orbital on the defect, the difference of the two curves is extended as a straight line. Levels have Kumagai and Oba's correction (Phys. Rev. B 89, 195205), and count from that method's own band edges. The ions beyond the cell are added, as a second vibration that a point charge displaces, to the relaxation energies, Huang–Rhys factors, light, barriers and cross-sections. Cross-sections follow Alkauskas, Yan and Van de Walle (Phys. Rev. B 90, 075202), on each method's anharmonic curves. All take HSE06's electron–phonon coupling with the bands within 26 meV of the edge, uncorrected for the cell's charge, and a point charge's Sommerfeld factor at HSE06's harmonic mean mass. That analysis is by our own code. There is no spin–orbit coupling, dispersion term, vibrational entropy or narrowing of the gap by vibrations.", "lab_check": {"result": "This kind missed most of the marks that were set before it was compared with measurements. Only its levels passed. The figures are HSE06's, mostly for Si, Ge and GaN, and no gate oxide or silicon nitride was checked.", "levels": "Passed in HSE06 and DD-r²SCAN, and missed in the other two. 55 of 57 were found, and missed by 0.13 eV on average (10% of the gap), and by up to 0.67. DD-r²SCAN's missed by 0.13, HISS's by 0.18 and r²SCAN's by 0.28. Differences within a host missed by 0.14 eV, which is 90% of their mean size, though those over 0.2 eV had the right sign in 93% of pairs. The only three in oxides (Ga₂O₃ and ZnO) were all about 0.4 eV too shallow (34 to 71% of their depth). HSE06's gaps of GaN and AlN are 8% too narrow, and the other hybrids' 5 to 16% too wide. Oxides' gaps may be further off.", "relaxation_energies": "Missed. 20 were too large by 0.17 eV on average (53% of the measured mean), as an offset and not a factor, and the other hybrids' were larger still. In GaN about 0.07 eV of that comes from how the measured ones are defined. Changes within a host were good to 28%, and those over 0.1 eV had the right sign in 96% of pairs. Ten phonon energies were 37% too low, largely as they leave out the ions beyond the cell.", "light": "Missed. All 16 energies were too low, by 0.45 eV on average (17%; DD-r²SCAN's missed by 12% and HISS's by 11%) and by up to 1.3 in ZnO, though changes over 0.2 eV within a host all had the right sign. Ten widths in GaN were within 11% on average, but their order was unreliable.", "cross_sections": "Missed badly. 30 of 44 got a value. The 16 that release under three times their relaxation energy were off by a median factor of 10, and by up to 10⁵. The other 14 were off by a median factor of about 6,000, and by up to 10¹⁰ or more, nearly all too low, as were all 7 at attractive centres.", "barriers": "Missed. The cross-sections' own had a value for only 11, which missed by 0.02 eV on average, or as much as their size. Of the 16 classical barriers on the curves, 8 were under 0.1 eV, and the rest were 0.12 to 2.3 eV. So a high barrier or a small cross-section here doesn't show that the real capture is slow."}, "known_error": "A random sample, of 69 levels of 25 defects, was repeated in HSE06 in a cell about twice as large, at one k-point. In gaps over 2 eV the levels moved by 0.3% of the gap on average, the relaxation energies by 1.5% of their mean and the barriers by 5% of theirs. In narrower gaps those were 1.3%, 7% and 27%, the last mostly in a few cases. Cross-sections typically moved under twofold, but at worst by over 10⁵ (in Ge). By the later, fuller set of those repeats, about one in nine distances between the minima, and one in seven Huang–Rhys factors, moved by 10% or more. Searching 26 crossings in all coordinates changed their barriers by about 20% of their mean, and lowered 5 by over 0.1 eV. In a small cell, VASP's HSE06 repeated 172 sums of the two relaxation energies to 0.3% of their mean in the wider gaps, and to 0.5% in the narrower. In one more it ended in another electronic state, and was 55% higher. A barrier that rests on an extended curve is rough. Searching 61 defects again, with three times the random moves, found a lower state at 7 of their 183 stable charges (4%).", "definitions": "Q is the mass-weighted distance along the straight line from the higher charge's minimum (x = 0) to the lower's (x = 1). A charge's relaxation energy is its energy at the other's structure above its own minimum. Its phonon energy is from the cell's curvature along Q about that minimum, and its Huang–Rhys factor counts the phonons in its relaxation. A barrier on the curves is the least classical energy at which the two states meet, with the carrier at its band's edge. Tunnelling or a crossing off the line can make a real activation energy far lower, and a repulsive centre's field adds to it. Marcus's is (released − λ)²/4λ, for the mean relaxation energy λ, where the two are within twofold. A capture is inverted if it releases more than the final charge's relaxation energy. Light's energies are vertical ones, between the level and that band's edge. They're given where they lie in the gap and both charges keep the carrier on the defect, and don't show that it glows. A width is at half height, for a Gaussian. It takes one vibration along the line for all those in the cell, and so is narrower than they would give wherever soft and stiff ones both take part. A cross-section is for direct capture by many phonons alone, into one final structure, and is the coefficient over √(3kT/m), with the density-of-states mass. It leaves out capture through excited or hydrogen-like states, other vibrations, Auger capture and light, so a real one can be far larger. The carrier is taken to be in its band, though many oxides trap holes by themselves. A host's atom between the sites, with an empty site beside it, has sometimes just swung aside by about 1 Å, with its bonds whole. A small v is a vacancy.", "notes_with_values_in_HSE06_unless_they_name_another_method": ["This host has a very soft polar vibration, so its values depend more than most on the cell and the lattice.", "Some of these results are doubtful; see the notes after them."], "band_gap_eV": {"HSE06": 3.35, "DD-r²SCAN": 3.75, "HISS": 4.06, "r²SCAN": 2.3}, "level_above_valence_band_eV": {"HSE06": 0.49, "DD-r²SCAN": 0.72, "HISS": 0.95, "r²SCAN": -0.12}, "distance_between_the_minima_u½Å": {"HSE06": 3.33, "DD-r²SCAN": 3.25, "HISS": 3.34, "r²SCAN": 2.72}, "longest_move_of_an_atom_Å": {"HSE06": 0.28, "DD-r²SCAN": 0.24, "HISS": 0.23, "r²SCAN": 0.21}, "part_of_each_relaxation_energy_from_ions_beyond_the_cell_eV": 0.31, "states": [{"charge": -1, "net_spin_μB": 1, "structure_in_HSE06": "One O lies between the sites, with 1 O at 1.45 Å, 1 Ti at 1.95 Å and 2 Sr at 2.37 to 2.41 Å. A 6-fold site of O is empty, 1.43 Å from the O. A 6-fold site of Ti is empty, 2.87 Å from the O. The two empty sites are 1.96 Å apart.", "relaxation_is_a_rough_one_from_an_extended_curve_in": "HSE06, DD-r²SCAN, HISS and r²SCAN", "relaxation_energy_eV": {"HSE06": 1.38, "DD-r²SCAN": 1.44, "HISS": 1.61, "r²SCAN": 1.0}, "phonon_energy_meV": {"HSE06": 30, "DD-r²SCAN": 31, "HISS": 33, "r²SCAN": 25}, "Huang_Rhys_factor": {"HSE06": 39.0, "DD-r²SCAN": 39.0, "HISS": 43.0, "r²SCAN": 31.0}}, {"charge": -2, "net_spin_μB": 0, "structure_in_HSE06": "One O lies between the sites, with 1 O at 1.45 Å, 1 Ti at 1.95 Å and 2 Sr at 2.37 to 2.41 Å. A 6-fold site of O is empty, 1.46 Å from the O. A 6-fold site of Ti is empty, 2.88 Å from the O. The two empty sites are 1.96 Å apart.", "relaxation_energy_eV": {"HSE06": 1.74, "DD-r²SCAN": 1.73, "HISS": 1.86, "r²SCAN": 1.34}, "phonon_energy_meV": {"HSE06": 34, "DD-r²SCAN": 36, "HISS": 38, "r²SCAN": 35}, "Huang_Rhys_factor": {"HSE06": 45.0, "DD-r²SCAN": 42.0, "HISS": 44.0, "r²SCAN": 33.0}}], "electron_capture": {"reaction": "v_Ti(-1) + e⁻ → v_Ti(-2)", "centre": "repulsive", "energy_released_eV": {"HSE06": 2.87, "DD-r²SCAN": 3.03, "HISS": 3.11, "r²SCAN": 2.42}, "Marcus's_barrier_eV": {"HSE06": 0.27, "DD-r²SCAN": 0.33, "HISS": 0.27, "r²SCAN": 0.33}, "emitted_light_eV": {"HSE06": 1.13, "DD-r²SCAN": 1.3, "HISS": 1.25, "r²SCAN": 1.08}, "its_width_at_0_K_eV": {"HSE06": 0.65, "DD-r²SCAN": 0.64, "HISS": 0.64, "r²SCAN": 0.64}, "direct_multiphonon_cross_section_at_300_K_cm²": {"HSE06": 1.4e-18, "DD-r²SCAN": 2.4e-19, "HISS": 3.7e-19, "r²SCAN": 1.9e-18}, "its_range_among_the_hybrids_in_decades": 0.8, "in_HSE06": {"coupling_eV_per_u½Å": 0.015, "coupling_taken_at": "v_Ti(-1)", "Sommerfeld_factor_at_300_K": 0.83, "coefficient_at_300_K_cm³_per_s": 1.6e-11, "cross_section_cm²": {"150 K": 3.9e-19, "450 K": 3.8e-18}, "its_activation_energy_near_300_K_eV": 0.06}}, "hole_capture": {"reaction": "v_Ti(-2) + h⁺ → v_Ti(-1)", "centre": "attractive", "energy_released_eV": {"HSE06": 0.49, "DD-r²SCAN": 0.72, "HISS": 0.95, "r²SCAN": -0.12}, "barrier_rests_on_an_extended_curve_in": "HSE06, DD-r²SCAN, HISS and r²SCAN", "barrier_on_the_curves_eV": {"HISS": 0.08}, "Marcus's_barrier_eV": {"HSE06": 0.19, "DD-r²SCAN": 0.12, "HISS": 0.09, "r²SCAN": 0.35}, "absorbed_light_that_frees_the_carrier_eV": {"HSE06": 2.22, "DD-r²SCAN": 2.45, "HISS": 2.81, "r²SCAN": 1.22}, "doubts_on_the_cross_section": "An attractive centre often captures much faster through its hydrogen-like states.", "direct_multiphonon_cross_section_at_300_K_cm²": {"HSE06": 4e-16, "DD-r²SCAN": 4e-15, "HISS": 8.2e-15, "r²SCAN": 3.6e-19}, "its_range_among_the_hybrids_in_decades": 1.3, "in_HSE06": {"coupling_eV_per_u½Å": 0.053, "coupling_taken_at": "v_Ti(-1)", "Sommerfeld_factor_at_300_K": 1.7, "coefficient_at_300_K_cm³_per_s": 2.6e-09, "cross_section_cm²": {"150 K": 5e-17, "450 K": 1.2e-15}, "its_activation_energy_near_300_K_eV": 0.08}}, "agreement_between_methods": {"the_level_lies": {"in the gap's lower half": "HSE06, DD-r²SCAN and HISS", "outside the gap": "r²SCAN"}, "the_lower_barrier_on_the_curves_is": {"neither, within 0.05 eV or both too high": "HSE06", "the hole's": "DD-r²SCAN and HISS", "the electron's": "r²SCAN"}, "the_electron's_capture_is": {"inverted": "HSE06, DD-r²SCAN, HISS and r²SCAN"}, "the_hole's_capture_is": {"not inverted": "HSE06, DD-r²SCAN, HISS and r²SCAN"}, "range_of_λ_among_the_hybrids_as_percent_of_its_mean": 11}, "atoms_in_HSE06": {"orbital_that_takes_the_carrier": "By Löwdin's projections at x = 0.5 and one k-point, which can make like atoms differ, it has 53% on O4 (mostly p), 23% on O12 (mostly p) and 5% on O11 (mostly p), and 9% on the half of the atoms that is furthest from the defect.", "bonds_and_near_distances_that_change_most_Å_from_-1_to_-2": ["O4–O12 2.37 → 2.71", "O4–Sr5 2.974 → 2.683", "O4–Sr4 2.914 → 2.633", "Ti2–O13 1.865 → 2.083", "O4–Ti2 1.966 → 1.759", "O11–Sr7 2.816 → 2.623", "O11–Sr6 2.999 → 2.843", "O4–O5 2.860 → 2.996", "O4–O3 3.115 → 3.030", "O6–O3 3.009 → 2.978"], "columns": "atom | place at x = 0, in Å from the defect's middle | move to x = 1, in Å | moments at x = 0 and 1, in μB | Bader charges likewise", "nearest_atoms": ["O1 | -1.34 0.22 -0.04 | -0.01 -0.01 0.00 | 0.00 0.00 | -0.70 -0.71", "O2 | -2.75 0.59 -0.02 | -0.01 0.00 -0.04 | 0.00 0.00 | -0.79 -0.79", "Ti1 | -1.38 2.17 0.08 | 0.00 -0.01 0.00 | 0.00 0.00 | 2.32 2.32", "O3 | 2.63 0.79 0.09 | 0.01 0.02 -0.13 | 0.01 0.00 | -1.25 -1.24", "O4 | 1.05 -0.98 2.11 | 0.20 0.20 0.02 | 0.70 0.00 | -0.90 -1.25", "O5 | -0.07 -2.44 -0.07 | 0.02 -0.01 0.09 | 0.00 0.00 | -1.20 -1.22", "O6 | 1.33 -0.81 -2.10 | -0.06 -0.04 0.01 | 0.00 0.00 | -1.25 -1.25", "O7 | 2.96 -2.27 0.12 | 0.00 0.00 -0.01 | 0.00 0.00 | -1.24 -1.25", "Sr1 | -1.40 -1.02 -2.06 | -0.01 0.01 -0.01 | 0.00 0.00 | 1.63 1.63", "O8 | 0.22 3.02 -0.02 | 0.01 -0.02 0.05 | 0.00 0.00 | -1.33 -1.33", "Sr2 | -1.48 -0.94 2.07 | 0.09 -0.01 0.01 | 0.00 0.00 | 1.63 1.63", "O9 | -1.29 1.95 1.94 | -0.04 -0.04 0.01 | 0.00 0.00 | -1.35 -1.35", "O10 | -1.40 2.03 -1.97 | 0.03 0.01 0.01 | 0.00 0.00 | -1.34 -1.35", "Sr3 | 1.37 1.85 -1.97 | -0.01 0.01 -0.01 | 0.00 0.00 | 1.64 1.63", "Sr4 | 1.35 1.92 2.05 | 0.02 -0.07 -0.02 | 0.01 0.00 | 1.63 1.63", "Sr5 | 4.02 -0.83 1.95 | -0.09 0.03 -0.03 | 0.01 0.00 | 1.64 1.64", "Ti2 | 1.33 -0.77 4.05 | -0.03 -0.04 -0.15 | -0.02 0.00 | 2.38 2.35", "O11 | 2.76 0.43 3.79 | 0.04 0.00 0.19 | 0.02 0.00 | -1.36 -1.38", "O12 | -0.05 -2.14 3.87 | -0.07 -0.05 0.13 | 0.23 0.00 | -1.26 -1.38", "O13 | 1.44 -0.91 5.91 | -0.03 -0.02 0.07 | 0.00 0.00 | -1.35 -1.36", "Sr6 | 1.32 1.93 5.95 | 0.00 -0.05 -0.02 | 0.00 0.00 | 1.63 1.63", "Sr7 | 4.11 -0.84 5.91 | -0.04 0.01 -0.02 | 0.00 0.00 | 1.63 1.63", "O14 | -1.39 -3.55 5.84 | -0.05 -0.06 0.06 | 0.02 0.00 | -1.36 -1.37"]}, "curves_in_HSE06": {"columns": "x | Q in u½Å | the cell's energy in eV above its own minimum, of v_Ti(-1) | of v_Ti(-2). Brackets mark a point that the curve leaves out, as one charge's electrons are changing their state there or before it, and a dash one that wasn't obtained.", "points": ["-1.29 | -4.29 | 2.632 | (6.878)", "-0.98 | -3.27 | 1.426 | (5.340)", "-0.67 | -2.23 | 0.623 | 3.853", "-0.36 | -1.19 | 0.166 | 2.573", "0.00 | 0.00 | 0.000 | 1.427", "0.25 | 0.83 | 0.071 | 0.818", "0.50 | 1.66 | 0.260 | 0.372", "0.75 | 2.49 | (0.478) | 0.095", "1.00 | 3.33 | (0.533) | 0.000", "1.30 | 4.34 | (0.692) | 0.149", "1.61 | 5.35 | (1.140) | 0.609", "1.91 | 6.37 | (1.921) | 1.407", "2.23 | 7.42 | – | 2.606"]}, "host_crystal": {"primitive_cell_Å": ["-5.5178 0.0000 0.0000", "0.0000 -5.5178 0.0000", "2.7589 2.7589 3.9129"], "supercell_matrix": [[-2, 1, 0], [-1, -1, 1], [2, 1, 3]], "nearest_image_Å": 12.3, "means_over_directions_in_r²SCAN": {"optical_permittivity": 5.65, "static_permittivity": 335.0, "mean_longitudinal_optical_phonon_meV": 91}, "masses_of_one_band_and_valley_in_HSE06": {"electron": {"density_of_states": 1.0, "harmonic_mean": 0.59}, "hole": {"density_of_states": 3.2, "harmonic_mean": 1.2}}}, "notes_on_the_results": {"notes_with_values_in_HSE06_unless_they_name_another_method": ["This v_Ti(-1) lies 0.84 eV above the lowest that was found at that charge, and so is metastable. The level between the two charges' lowest states is at 1.33 eV from the valence band's edge.", "v_Ti(-1) is never the lowest charge (a negative U), by at least 0.14 eV: 0 and -4 are equal at 1.19 eV from the valence band's edge.", "v_Ti(-2) is never the lowest charge (a negative U), by at least 0.27 eV: 0 and -4 are equal at 1.19 eV from the valence band's edge.", "In r²SCAN the level lies outside the gap, so one of the two charges would give up its carrier to a band.", "With no defect, this host traps two holes in HSE06 as an O–O bond, and this level is little deeper than that, if at all. ", "In the search for starts, HSE06's perfect cell of this host gained energy by distorting, and a defect's two charges may take unequal parts of that gain."]}, "run_times": ["HSE06 relaxation and search for lower electronic states in our DFT code, 4 runs (129 atoms): 25 to 51 s each on one H100.", "HSE06 in our DFT code: both charges' relaxations, the points of both curves, and the searches for lower electronic states (129 atoms): 166 s on one H100.", "HSE06 relaxation of the perfect supercell, and band edges in the primitive cell, in our DFT code (130 atoms): 22 s on one H100.", "HSE06 electron–phonon couplings with the band edges in our DFT code (129 atoms): 83 s on one H100.", "DD-r²SCAN in our DFT code: both charges' relaxations, the points of both curves, and the searches for lower electronic states (129 atoms): 214 s on one H100.", "DD-r²SCAN relaxation of the perfect supercell, and band edges in the primitive cell, in our DFT code (130 atoms): 32 s on one H100.", "HISS in our DFT code: both charges' relaxations, the points of both curves, and the searches for lower electronic states (129 atoms): 240 s on one H100.", "HISS relaxation of the perfect supercell, and band edges in the primitive cell, in our DFT code (130 atoms): 38 s on one H100.", "r²SCAN in our DFT code: both charges' relaxations, the points of both curves, and the searches for lower electronic states (129 atoms): 820 s on 32 vCPUs (AMD EPYC 9755).", "r²SCAN relaxation of the perfect supercell, and band edges in the primitive cell, in our DFT code (130 atoms): 18 s on 32 vCPUs (Intel Xeon)."]}